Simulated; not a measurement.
{"formula": "RaCuOsO5", "space_group": "C2/c", "property": "electric field gradients and quadrupole couplings", "method": {"name": "r²SCAN+U (U = 3 eV on Cu)", "program": "dft", "known_error": "These runs use the DFT code's usual PAW data, as the ground state did."}, "notes": ["The gradients are for atoms at rest. Vzz is the tensor's principal value of largest size. A coupling is the size of eQVzz/h, for the isotope's tabulated quadrupole moment Q (Stone, IAEA, INDC(NDS)-0833, 2021). A site's number counts its element's sites in the structure's order.", "Spin–orbit coupling is left out, which can move the gradients at and beside Os. In our tests it moved some heavy elements' by next to nothing, and Bi's in Bi₂Se₃ by over half.", "We haven't compared a gradient at Ra and Os with measurement, so the known error doesn't cover it.", "The gradients are those of the magnetic state, whose order, uneven filling of the orbitals or slight distortion can give a site a gradient or an asymmetry that the structure's symmetry forbids. Where it makes a site's atoms differ, the largest is given. An NQR line leaves out the hyperfine field of that order, which would split it.", "The gradient at Os depends on how its open d shell is filled, which spin–orbit coupling, left out here, can change. In our tests on four salts of Fe with nearly degenerate d orbitals, the splittings were mostly 1.6 to 3 times too large.", "The remaining notes are on the crystal's structure and ground state.", "Nearly all the compounds of Ra from which the hull is built are copies of like elements' compounds, so a missing competing phase is likelier than usual.", "r²SCAN+U can choose the wrong magnetic order, or give one to a crystal that really has none."], "caution": "Some of these results are doubtful; see the notes after them.", "structure": {"cell": {"a": 6.739, "b": 9.639, "c": 7.338, "beta": 107.78}, "sites": [["Ra", "4e", 0, 0.3398, 0.25], ["Cu", "4e", 0, 0.6881, 0.25], ["Os", "4a", 0, 0, 0], ["O", "4e", 0, 0.0498, 0.25], ["O", "8f", 0.087, 0.1793, 0.5847], ["O", "8f", 0.22, 0.4376, 0.9351]], "relaxed_in": "r²SCAN+U (U = 3 eV on Cu)", "starting_structure": "a guess, made by putting other elements into another crystal's structure, with its cell estimated from like compounds, by learned potentials and a fit to DFT's volumes"}, "values": {"sites": {"Ra": {"Vzz_1e21_V_per_m2": 27.5, "asymmetry": 0.61}, "Cu": {"Vzz_1e21_V_per_m2": -2.02, "asymmetry": 0.07, "isotope": "63Cu", "quadrupole_coupling_size_MHz": 10.7, "highest_NQR_line_MHz": 5.37}, "Os": {"Vzz_1e21_V_per_m2": -11.5, "asymmetry": 0.65, "Vzz_axis": "at 46° to its shortest bond (to O)", "isotope": "189Os", "quadrupole_coupling_size_MHz": 239, "highest_NQR_line_MHz": 128}, "O1": {"Vzz_1e21_V_per_m2": 8.56, "asymmetry": 0.18, "isotope": "17O", "quadrupole_coupling_size_MHz": 5.3, "highest_NQR_line_MHz": 1.58}, "O2": {"Vzz_1e21_V_per_m2": 4.53, "asymmetry": 0.65, "isotope": "17O", "quadrupole_coupling_size_MHz": 2.8, "highest_NQR_line_MHz": 0.787}, "O3": {"Vzz_1e21_V_per_m2": 5.45, "asymmetry": 0.12, "isotope": "17O", "quadrupole_coupling_size_MHz": 3.37, "highest_NQR_line_MHz": 1.01}}}, "ground_state": {"method": "r²SCAN+U", "program": "dft", "energy_above_hull_meV_per_atom": 52, "magnetic_order": "antiferromagnetic"}, "notes_on_the_results": {"notes": ["At Os, a coarser mesh of k-points changes the gradient by 6%.", "At Ra, Cu, O1, O2 and O3, a coarser mesh of k-points may change the gradient by up to a quarter, or by 0.04 × 10²¹ V/m² where it is small.", "The remaining notes are on the crystal's structure and ground state.", "The crystal comes out as a metal with its U, which suits insulators: a U favours moments, and an order of charges or orbitals that would open a gap can be missed.", "Spin–orbit coupling takes the ground state's density of states at the Fermi level from 0.19 to 0.28 per eV per atom."]}, "run_times": {"this_property": ["r²SCAN+U single point with electric field gradients (32 atoms, 224 k-points, spin-polarised): 52 s on 16 vCPUs (AMD EPYC).", "r²SCAN+U single point with electric field gradients on a coarser k-mesh as a check (32 atoms, 120 k-points, spin-polarised): 94 s on 16 vCPUs (Intel Xeon).", "Together these used 39 vCPU-minutes."]}}